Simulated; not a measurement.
{"formula": "LiAlO2", "space_group": "P4_12_12", "property": "relaxed structure and ground state", "method": {"name": "LAK", "program": "VASP 6.6.1", "in_general": "The crystal is relaxed with density functional theory in VASP, a plane-wave PAW code, using LAK, a meta-GGA functional, with spin. DFT starts from a learned potential's guess (PET-MAD or PET-OMat) where that lies near the starting structure, and from the starting structure too where the guess goes far. A few collinear magnetic orders are tried wherever a moment survives, and the relaxation keeps the starting symmetry unless such an order lowers it. All this is at 0 K, for perfectly ordered crystals, without zero-point energy, spin–orbit coupling, a Hubbard U or long-range dispersion forces. VASP gives the energies, forces and stresses, and our own optimiser moves the atoms and the cell, with the stress corrected for the finite cutoff."}, "values": {"volume_Å3_per_atom": 10.48, "density_g_per_cm3": 2.61, "formation_energy_eV_per_atom": -2.969, "band_gap_eV": 5.6, "least_direct_gap_eV": 5.6, "magnetic_order": "none"}, "structure": {"cell": {"a": 5.183, "c": 6.244}, "sites": [["Li", "4a", 0.1861, 0.1861, 0], ["Al", "4a", 0.8245, 0.8245, 0], ["O", "8b", 0.1636, 0.792, 0.9783]], "relaxed_in": "LAK", "starting_structure": "a measured one from the Crystallography Open Database", "before_relaxation": {"space_group": "P4_12_12", "cell": {"a": 5.159, "c": 6.27}, "sites": [["Li", "4a", 0.1864, 0.1864, 0], ["Al", "4a", 0.8261, 0.8261, 0], ["O", "8b", 0.1631, 0.7903, 0.9774]]}}, "measured": ["Measured at 345 K: a = 5.159 Å and c = 6.270 Å (Wiedemann et al., Chemistry of Materials, 2016; COD 4002659). The relaxed volume is 0.5% larger. In the measured cell, the relaxed fractional coordinates put every atom within 0.02 Å of its measured place."], "notes_on_the_results": {"notes": ["Relaxed LiAlO₂: space group P4_12_12, 16 atoms in the primitive cell, 10.48 Å³ per atom, 2.61 g/cm³", "Neighbours: Li has 4 O (2 at 1.95 and 2 at 2.05 Å) [LiO₄, with angles of 84, 111 and 122°]. Al has 4 O (2 at 1.76 and 2 at 1.77 Å) [AlO₄ tetrahedron, angles 101 to 112°]. O has 2 Al at 1.76 and 1.77 Å and 2 Li at 1.95 and 2.05 Å. The shortest Li–Al distance is 2.65 Å, Li–Li 3.10 Å and Al–Al 3.12 Å.", "Formation energy: −2.969 eV per atom, from bcc Li (space group Im-3m), fcc Al (space group Fm-3m) and O₂ molecules.", "Magnetism: no moments survive from a start with parallel spins.", "Band gap (LAK): 5.60 eV, direct, at Γ."]}, "run_times": {"this_calculation": ["VASP, LAK single point, 2 runs (16 atoms): 2.5 min (108 k-points) and 3.0 min (36 k-points, spin-polarised, light settings) on 4 vCPUs (AMD EPYC).", "The learned potential PET-OMat, finite-difference Hessian to precondition DFT's relaxation (16 atoms): 9 s on 4 vCPUs (Intel Xeon).", "VASP, LAK relaxation (16 atoms, 36 k-points, 3 steps): 5.2 min on 4 vCPUs (AMD EPYC).", "VASP, LAK single point with band energies (16 atoms, 64 k-points, bands at 61 k-points): 8.2 min on 4 vCPUs (AMD EPYC).", "Together these used 77 vCPU-minutes."]}}